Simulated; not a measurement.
{"title": "The residual resistivity of MoSi2 (C11b) with vacancies on sites of Mo, 12.2 for each 100 of all its sites, which is 37% of its Mo sites", "composition, at.%": {"Mo": 24.1, "Si": 75.9}, "the perfect crystal": "MoSi2 (C11b), I4/mmm (139)", "series": ["The residual resistivity of MoSi2 (C11b) with vacancies on sites of Mo", "The residual resistivity of MoSi2 (C11b) with defects, about 12 for each 100 of all the crystal's sites", "The residual resistivity of silicides with vacancies on sites of the other element, about 12 for each 100 of all the crystal's sites"], "method": "The Kubo–Greenwood formula, summed by our own script on the levels and velocities of plane-wave PAW DFT in VASP 6.6.1, in r²SCAN, PBEsol and LDA, all on structures that PBEsol relaxed at 400 eV on 2×2×2 k-points. Each method has one self-consistent run on each cell, on 8 other inequivalent k-points, at 400 eV, with a Gaussian smearing of 0.1 eV and the PBE PAW datasets Si and Mo. The runs have no spin, and no moments were tried. A periodic cell conducts perfectly by itself, so each one's conductivity, as a mean over directions, was summed with an added scattering rate η of 0.1 to 0.5 eV (a Lorentzian's half width), and fitted to 1/(ρ + aη) + cη. The result is the cells' mean ρ, and the extrapolation is our own. The atoms are at rest, so it leaves out phonons, as well as grain boundaries, surfaces, spin–orbit coupling and localisation beyond the cell.", "structures found by": "Three supercells of different shapes each had 63 Mo and 126 Si sites. In each, 23 random Mo atoms were taken out. Each cell was shaken and relaxed on the learned potential PET-MAD, and PBEsol then relaxed its atoms and its cell. The disorder is frozen in, and wasn't annealed. We didn't calculate whether the crystal would hold so much, or would hold it in this form, so a real film may instead have other defects, clusters or a second phase.", "our tests": "We compared about 680 of our results with about 3 defects for each 100 sites, in PBEsol, with the dilute limit by another method and program, which they needn't match exactly. In hosts with ample carriers, about 530 defects with no spin gave a median of 0.99 times that limit, with four fifths between 0.78 and 1.22 times, and all between 0.3 and 2.5. Another 70 weak scatterers, whose limit is under 5 µΩ·cm, gave 0.8 to 2.3 times, and 34 that were run with spin 0.2 to 1.9. In semimetals and other hosts with few carriers, 46 gave 0.1 to 3.3 times. That leaves out the cases that we call unresolved and ten whose guests lay in another place, and no larger amount was compared. The functionals share these errors, so their spread is no bound on them.", "lab check": "This method narrowly passed its lab check on crystals. r²SCAN (or PBEsol, for three with moments) was off by a factor of 1.32 on average, where our limit for passing is 1.35, against the measured residual resistivities of 21 crystals with 2 to 26% of vacancies or solutes. It gave 0.6 to 1.3 times the measured value, but 3.5 times for one nitride whose perfect crystal is unstable. It put in the right order all ten pairs that differ only in amount, and whose measured values differ by over 20%. None had interstitials or exchanged atoms, and none was of NiAl, TiN, Ru, Mo, Rh or Ir.", "doubts": ["Some of these results are doubtful; see the notes after them."], "results": {"r²SCAN": {"the residual resistivity, in µΩ·cm": 458, "the same from each cell alone, µΩ·cm": [393, 427, 553], "the same from η of 0.2 to 0.6 eV, µΩ·cm": 438, "the same for the perfect crystal, which should give zero, µΩ·cm": 3.7, "states at the Fermi level, per eV and atom": 0.21, "the perfect crystal's states there": 0.068}, "PBEsol": {"the residual resistivity, in µΩ·cm": 413, "the same from each cell alone, µΩ·cm": [365, 383, 491], "the same from η of 0.2 to 0.6 eV, µΩ·cm": 395, "the same for the perfect crystal, which should give zero, µΩ·cm": 3.2, "states at the Fermi level, per eV and atom": 0.24, "the perfect crystal's states there": 0.081}, "LDA": {"the residual resistivity, in µΩ·cm": 407, "the same from each cell alone, µΩ·cm": [360, 377, 484], "the same from η of 0.2 to 0.6 eV, µΩ·cm": 390, "the same for the perfect crystal, which should give zero, µΩ·cm": 3.1, "states at the Fermi level, per eV and atom": 0.24, "the perfect crystal's states there": 0.082}}, "the methods' range, as % of their mean": 12, "the resistivity over the number of defects for each 100 of all the sites, µΩ·cm": {"r²SCAN": 38, "PBEsol": 34, "LDA": 33}, "each element's rough share of the states at the Fermi level within the atoms' spheres, in r²SCAN, %": {"Mo": 60, "Si": 40}, "the relaxed cells, in PBEsol": {"density, g/cm³": 5.06, "the perfect crystal's density, g/cm³": 6.35, "swelling over the perfect crystal with as many sites, % by volume (unsure by 0.5 points or more)": -3.5, "the largest principal strain of any cell against the perfect crystal, at equal volumes, % (unsure by up to 2 points)": 2.9, "rms move of the atoms from their sites, Å": 0.29, "shortest and typical distance from an atom of the first element to the nearest of the second, Å": {"Mo–Mo": [3.02, 3.11], "Mo–Si": [2.45, 2.53], "Si–Si": [2.33, 2.49]}}, "the first cell": {"vectors, Å": [[-11.034, 4.69, 3.975], [6.234, 9.275, 7.875], [1.572, 7.73, -11.83]], "atoms, Å": [["Si", 2.07, 8.21, -8.74], ["Si", 1.29, 7.16, -6.62], ["Si", -1.63, 10.77, -9.16], ["Si", -1.56, 10.83, -6.56], ["Si", -1.64, 4.62, -1.2], ["Si", -1.62, 4.61, 1.35], ["Si", -0.07, 5.75, -5.13], ["Si", -0.07, 5.92, -2.67], ["Si", 1.54, 10.78, -9.2], ["Si", 1.72, 10.7, -6.62], ["Si", 1.56, 4.61, -1.2], ["Si", 1.56, 4.66, 1.36], ["Si", -6.2, 12.33, -5.28], ["Si", -6.32, 12.41, -2.62], ["Si", -6.3, 6.26, 2.65], ["Si", -4.68, 13.94, -6.54], ["Si", -4.71, 7.82, -1.27], ["Si", -4.71, 7.87, 1.32], ["Si", -3.04, 9.28, -5.19], ["Si", -3.08, 9.23, -2.63], ["Si", -3.02, 12.46, -5.21], ["Si", -3.14, 12.37, -2.62], ["Si", -3.02, 6.34, 2.7], ["Si", -2.99, 6.29, 5.23], ["Si", -1.39, 7.83, -1.31], ["Si", -1.45, 7.85, 1.21], ["Si", 0.11, 9.19, -5.24], ["Si", 0.3, 9.37, -2.66], ["Si", 0.33, 12.07, -5.16], ["Si", -0.33, 12.76, -2.87], ["Si", -0.08, 6.27, 2.69], ["Si", 1.56, 13.9, -6.54], ["Si", 1.58, 7.47, -1.48], ["Si", 1.49, 7.94, 1.24], ["Si", 3.1, 9.21, -5.18], ["Si", 3.12, 9.26, -2.84], ["Si", 3.21, 12.4, -5.11], ["Si", 3.55, 13.0, -2.52], ["Si", 3.12, 6.21, 2.65], ["Si", 4.67, 13.84, -6.55], ["Si", -7.81, 10.63, -1.33], ["Si", -7.82, 10.58, 1.28], ["Si", -6.34, 15.43, -5.2], ["Si", -6.52, 15.29, -2.76], ["Si", -6.27, 9.33, 2.78], ["Si", -6.29, 9.31, 5.35], ["Si", -4.78, 10.74, -1.31], ["Si", -4.74, 10.78, 1.33], ["Si", -3.08, 15.43, -5.15], ["Si", -3.08, 15.45, -2.58], ["Si", -2.93, 9.4, 2.79], ["Si", -3.22, 9.39, 5.37], ["Si", -1.51, 10.85, -1.35], ["Si", -1.3, 10.88, 1.07], ["Si", -0.09, 15.51, -5.18], ["Si", -0.19, 15.45, -2.74], ["Si", -0.41, 9.19, 3.05], ["Si", 0.01, 9.16, 5.49], ["Si", 0.93, 11.21, -1.12], ["Si", 1.42, 10.5, 1.28], ["Si", 3.32, 15.49, -5.15], ["Si", 2.39, 16.02, -2.55], ["Si", 3.09, 9.3, 2.66], ["Si", 3.11, 9.38, 5.17], ["Si", 4.26, 10.65, -1.23], ["Si", 4.56, 10.81, 1.25], ["Si", 4.28, 7.91, 6.62], ["Si", 6.5, 15.95, -2.98], ["Si", -6.37, 12.47, 2.63], ["Si", -6.4, 12.55, 5.23], ["Si", -4.72, 13.95, -1.26], ["Si", -4.74, 13.99, 1.27], ["Si", -4.99, 16.44, -1.23], ["Si", -5.2, 16.4, 1.18], ["Si", -4.83, 10.93, 6.64], ["Si", -4.86, 10.97, 9.3], ["Si", -3.21, 12.42, 2.64], ["Si", -3.16, 12.41, 5.27], ["Si", -1.59, 14.05, -1.21], ["Si", -1.27, 13.69, 1.27], ["Si", -1.62, 17.53, -1.13], ["Si", -1.71, 16.94, 1.16], ["Si", -1.61, 10.84, 6.67], ["Si", 0.17, 18.41, -2.67], ["Si", -0.23, 12.19, 2.86], ["Si", -0.12, 12.39, 5.31], ["Si", 1.44, 13.76, -1.39], ["Si", 1.23, 13.9, 1.3], ["Si", 0.76, 16.69, -0.88], ["Si", -4.42, 8.08, -6.63], ["Si", 1.5, 10.81, 6.56], ["Si", 1.46, 10.64, 9.0], ["Si", 2.99, 12.45, 2.6], ["Si", 3.09, 12.46, 5.22], ["Si", 5.08, 14.5, -1.49], ["Si", 4.63, 13.97, 0.95], ["Si", -2.05, 8.14, -8.82], ["Si", -1.36, 7.39, -6.57], ["Si", 4.71, 10.82, 6.54], ["Si", -0.11, 9.03, -10.51], ["Si", 6.12, 12.57, 2.52], ["Si", -0.02, 3.31, -2.69], ["Si", -4.73, 14.04, 6.58], ["Si", -4.79, 14.02, 9.2], ["Si", -3.17, 15.61, 2.58], ["Si", -3.21, 15.7, 5.2], ["Si", -1.4, 19.93, -1.29], ["Si", -8.36, 11.27, -6.56], ["Si", -1.67, 14.05, 6.6], ["Si", -7.91, 4.76, 1.33], ["Si", -0.17, 15.61, 2.65], ["Si", -6.37, 6.37, -2.62], ["Si", -6.27, 3.16, 2.66], ["Si", -4.67, 10.73, -6.62], ["Si", -4.77, 4.71, -1.28], ["Si", -4.7, 4.72, 1.35], ["Si", 3.01, 15.4, 2.61], ["Si", -3.12, 6.15, -2.63], ["Si", -3.1, 18.41, 2.47], ["Si", -9.42, 9.2, -2.96], ["Si", -9.52, 6.25, 2.65], ["Si", -9.54, 6.15, 5.13], ["Si", -7.92, 8.09, -1.21], ["Si", -7.88, 7.98, 1.31], ["Si", -6.36, 9.15, -5.33], ["Si", -6.33, 9.19, -2.81], ["Mo", -3.19, 3.03, 0.05], ["Mo", -0.04, 3.07, 0.04], ["Mo", -6.32, 12.39, -7.87], ["Mo", -6.31, 6.32, 0.03], ["Mo", -4.68, 7.75, -3.97], ["Mo", -3.13, 12.39, -7.87], ["Mo", -3.15, 6.23, 0.04], ["Mo", -1.53, 7.61, -3.97], ["Mo", -0.01, 9.23, -7.85], ["Mo", 0.01, 12.34, -7.86], ["Mo", -0.01, 6.17, 0.03], ["Mo", 1.58, 7.51, -4.02], ["Mo", 3.12, 12.32, -7.91], ["Mo", -7.89, 10.91, 4.01], ["Mo", -7.81, 10.83, -4.01], ["Mo", -7.87, 7.76, 4.03], ["Mo", -4.66, 10.81, -3.97], ["Mo", -4.68, 7.78, 4.0], ["Mo", -3.07, 9.33, 0.02], ["Mo", -1.51, 10.77, -3.94], ["Mo", 1.53, 7.73, 3.98], ["Mo", 4.66, 7.79, 3.98], ["Mo", -6.31, 12.28, 0.01], ["Mo", -4.69, 13.93, -3.93], ["Mo", -4.78, 17.02, -3.85], ["Mo", -4.74, 10.9, 4.01], ["Mo", -3.13, 12.4, 0.01], ["Mo", -1.68, 17.12, -3.85], ["Mo", 1.59, 14.03, -3.95], ["Mo", 1.46, 10.8, 3.97], ["Mo", 2.9, 12.33, 0.02], ["Mo", 4.66, 10.94, 3.89], ["Mo", 6.14, 12.38, -0.2], ["Mo", -4.79, 14.03, 3.95], ["Mo", -3.21, 12.46, 7.92], ["Mo", -1.66, 14.02, 3.95], ["Mo", -0.06, 12.44, 7.93], ["Mo", 1.43, 13.94, 3.97], ["Mo", 2.94, 15.47, -0.04], ["Mo", -3.23, 15.66, 7.89]]}, "notes_on_the_results": {"doubts": ["Above about 300 µΩ·cm, localisation and the functionals' too small gaps matter, so the true value may be far higher.", "The perfect crystal has few or slow carriers, which so few k-points sample poorly, so with few or weak defects the value may be off severalfold.", "In the relaxation up to 14 of a cell's atoms on sites moved by over 0.6 Å, so many of its defects may have changed their form, and the name says only how they began."]}, "run_times": ["relaxations with the learned potential PET-MAD, and not DFT, 4 runs (166 to 189 atoms): 59 to 90 s each on 4 vCPUs (AMD EPYC, Intel Xeon).", "PBEsol relaxation, in VASP, 7 runs (166 to 189 atoms): 218 to 1,894 s each on 32 vCPUs (AMD EPYC, Intel Xeon).", "r²SCAN single point with optical matrix elements, in VASP, 6 runs (166 to 189 atoms): 730 to 1,530 s each on 32 vCPUs (AMD EPYC, Intel Xeon).", "PBEsol single point with optical matrix elements, in VASP, 6 runs (166 to 189 atoms): 384 to 986 s each on 32 vCPUs (AMD EPYC, Intel Xeon).", "LDA single point with optical matrix elements, in VASP, 6 runs (166 to 189 atoms): 379 to 1,080 s each on 32 vCPUs (AMD EPYC, Intel Xeon)."]}